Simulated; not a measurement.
{"material": "amorphous SiO₂/largely crystalline HfO₂ with an oxide layer of 50% La and 50% U", "family": "dipole layers between amorphous silica and largely crystalline hafnia", "design": {"dopant": "U", "codopant": "La", "share": 50}, "added_cations_1e14_per_cm2": {"La": 3.63, "U": 3.63}, "method": "Learned potentials made this structure. NEP89 quenched the two films, and PET-MAD relaxed them, and then, with every mass set to 25 u, melted the middle of the stack at 5000 K, held it at 3200 K for 4.5 ps, cooled it to 1400 K in 9 ps and then to 100 K, and relaxed it. r²SCAN at 500 eV (PAW, Γ point, dipole correction) then relaxed it for up to 12 steps, towards 0.12 eV/Å. Atoms tagged 0 stayed where the potentials put them, and those tagged 2 moved as one body. The undoped stacks' and crystalline oxides' values were calculated beforehand in the DFT code, with the same PAW files. A threshold shift is the vacuum step of a blank, which is the same stack with a layer of HfO₂, less this stack's.", "check_against_measurements": "This method missed its check: for six elements, differences between mean shifts were 0.32 V off, where 0.25 was allowed and predicting no change gives 0.44. That supports a large change's direction, and not its size. The other quantities are unchecked. No measured shift was compared for U.", "limits": "There is no silicon channel, gate metal or fixed charge, and the layer was put at the interface by hand. The potentials have no explicit long-range electrostatics. PET-MAD's energies favour large dipoles more than r²SCAN's do, so it probably exaggerates differences between layers. The slab's free faces can set its gap. The melt's height is fixed by an assumed volume for each oxide, which the added thickness mostly repeats.", "note": "This is one small glass. Its step scatters from glass to glass by 0.6 to 1.2 V, depending on the layer, so only the mean of many is a prediction. A state's shares are as the DFT code divides it among the atoms, and another division would give other shares.", "zero_of_the_shifts": "The blank only adds HfO₂ to HfO₂, which should shift nothing, yet its vacuum step lies 0.26 ± 0.05 V from that of the stack with no layer, for an unknown cause. So the zero of these shifts is unsure by about that much, and those from the blank were mostly more negative than the measured ones.", "threshold_shift_of_all_cells_V": {"mean": -0.339, "standard_error": 0.064, "cells": 125, "mean_from_the_stack_with_no_layer": -0.081}, "left_out_of_the_mean_because": "the gap was under 0.2 eV", "r2SCAN": {"vacuum_step_hafnia_less_silica_eV": -1.952, "slab_gap_eV": 0.022, "highest_filled_state_shares": {"O": 0.96, "Si": 0.04, "Hf": 0.0, "U": 0.0, "La": 0.0}, "lowest_empty_state_shares": {"O": 0.1, "Si": 0.0, "Hf": 0.0, "U": 0.89, "La": 0.0}, "threshold_shift_V": 0.326, "largest_force_left_eV_per_angstrom": 0.967, "dopants": {"La": {"effective_coordination_number": 4.95, "oxygen_bond_angstrom": 2.411, "share_of_its_oxygens_on_Si": 0.76, "share_of_its_oxygens_on_Hf": 0.41}, "U": {"effective_coordination_number": 4.81, "oxygen_bond_angstrom": 2.043, "share_of_its_oxygens_on_Si": 0.32, "share_of_its_oxygens_on_Hf": 0.42}}, "Si_O_Si_bridges": 39, "oxygens_on_one_Si": 18, "O_O_bonds": 0}, "structure_from_the_learned_potentials": {"cell_angstrom": [10.5, 10.5, 30.0], "elements": "O Si O O O O O O O O O O O Si Si Si O O Si Si O O O O Si Si O Si Si O Si O Si O O O O Si O Si Si O O O Si O O O O O Si O O O O O O O Si O Si O Si O O Si Si Si Si O O O O Hf O O O Hf O O O Hf O O Hf O O Hf Hf O O Hf O O O O Hf O O O O Hf Hf O Hf O Hf Hf O Hf O O O Hf O O Hf O O Hf O O O Hf Hf O Hf O O O O Hf Hf O O Hf O O O O O Hf O O O U U La O O O La O O U O O O O O O O O La O O La U O O", "tags": "10011000111011110011001000001110011011000111110101101001111000011100110012112122211122112221111112212122222121121222112122112111221221122111222111111111111111111111111111", "positions_angstrom": [[9.471, 5.075, 14.838], [8.002, 7.991, 6.114], [7.133, 3.147, 7.485], [8.183, 6.624, 9.858], [0.789, 4.368, 12.378], [8.863, 3.274, 5.578], [6.727, 7.056, 5.728], [1.797, 2.548, 8.564], [0.744, 6.66, 13.56], [7.79, 4.378, 11.146], [4.86, 3.05, 15.022], [3.029, 1.208, 6.65], [0.717, 9.783, 11.719], [8.522, 1.607, 13.648], [1.4, 3.238, 11.408], [5.532, 3.409, 16.502], [7.755, 9.486, 5.453], [6.931, 1.698, 5.229], [7.889, 5.975, 11.282], [4.571, 8.274, 13.959], [6.109, 5.636, 7.861], [7.339, 0.576, 7.589], [6.989, 2.102, 9.904], [2.779, 5.827, 8.466], [5.842, 5.8, 6.274], [6.678, 1.872, 8.356], [9.803, 2.257, 8.033], [6.895, 0.259, 6.03], [3.674, 9.418, 9.719], [2.029, 2.007, 12.258], [1.72, 5.685, 12.696], [10.271, 7.116, 8.246], [10.006, 3.238, 6.715], [5.988, 4.993, 16.171], [5.767, 3.06, 12.117], [5.298, 10.439, 6.032], [6.451, 6.615, 11.745], [7.156, 2.892, 11.301], [10.113, 4.796, 7.161], [2.876, 5.554, 6.866], [8.895, 7.682, 8.904], [8.831, 0.008, 13.809], [0.175, 2.616, 10.546], [2.104, 8.856, 9.696], [9.672, 6.347, 13.92], [4.0, 8.582, 17.227], [8.03, 8.326, 7.699], [2.565, 3.919, 10.498], [1.516, 6.285, 6.281], [8.874, 6.347, 12.496], [0.632, 9.451, 10.101], [4.183, 9.732, 8.198], [10.12, 2.122, 13.966], [0.881, 2.665, 6.066], [4.234, 6.1, 6.143], [9.682, 8.74, 9.914], [4.268, 7.424, 12.594], [8.179, 1.908, 12.096], [2.9, 5.451, 10.055], [3.01, 3.944, 6.673], [10.464, 6.344, 6.822], [6.355, 4.455, 5.458], [4.367, 0.51, 7.236], [2.968, 5.124, 13.585], [0.514, 0.327, 9.273], [4.984, 7.061, 11.172], [2.219, 2.569, 6.984], [7.271, 3.165, 5.873], [0.421, 1.903, 9.115], [4.741, 8.225, 10.13], [9.401, 7.14, 5.816], [5.075, 1.674, 8.138], [5.618, 1.877, 19.321], [9.171, 10.044, 24.344], [5.128, 9.732, 13.728], [0.399, 1.946, 21.087], [5.671, 8.58, 22.95], [9.11, 5.728, 20.575], [2.171, 0.803, 22.764], [2.172, 3.329, 22.952], [7.422, 0.838, 24.719], [5.116, 6.753, 16.832], [2.165, 1.968, 19.211], [9.196, 9.659, 19.017], [7.42, 7.462, 23.24], [3.919, 6.088, 24.711], [7.349, 7.201, 20.964], [3.926, 3.197, 19.483], [2.172, 10.046, 24.345], [3.922, 8.896, 24.771], [9.169, 0.798, 22.76], [5.691, 0.486, 20.688], [7.558, 8.51, 17.115], [2.239, 4.444, 19.012], [0.482, 8.612, 17.179], [2.138, 0.685, 16.831], [7.33, 3.159, 19.426], [3.921, 0.838, 24.715], [2.171, 8.579, 22.953], [3.885, 9.933, 20.884], [5.672, 6.055, 22.758], [2.176, 5.756, 20.61], [3.921, 2.213, 23.244], [9.171, 3.324, 22.955], [5.671, 4.797, 24.34], [7.418, 3.648, 24.77], [3.92, 7.464, 23.242], [0.428, 3.204, 19.27], [7.42, 8.896, 24.767], [3.928, 8.526, 19.406], [3.868, 1.937, 21.158], [0.422, 3.645, 24.77], [7.407, 4.643, 20.924], [5.672, 10.047, 24.344], [9.173, 8.575, 22.952], [0.418, 6.086, 24.72], [9.188, 0.608, 20.616], [3.989, 7.213, 21.028], [9.174, 6.048, 22.759], [2.165, 0.605, 20.655], [2.165, 6.052, 22.761], [3.922, 3.647, 24.77], [9.008, 4.405, 18.938], [7.436, 8.506, 19.294], [0.421, 7.458, 23.245], [7.462, 1.93, 21.114], [5.668, 5.799, 20.619], [0.418, 7.206, 21.065], [0.422, 8.895, 24.771], [7.42, 6.089, 24.711], [0.428, 9.913, 20.819], [2.171, 4.796, 24.343], [7.42, 2.211, 23.245], [9.187, 7.146, 19.106], [3.906, 4.681, 20.941], [0.422, 2.21, 23.244], [5.671, 3.33, 22.949], [9.099, 7.654, 14.797], [3.077, 8.297, 14.743], [0.384, 4.684, 20.732], [5.674, 0.804, 22.763], [9.171, 4.795, 24.344], [0.419, 0.836, 24.715], [6.86, 2.865, 17.27], [4.426, 5.663, 10.593], [0.427, 8.426, 19.229], [2.43, 9.57, 16.125], [5.282, 4.896, 13.694], [2.03, 6.304, 11.184], [0.526, 9.681, 14.906], [7.496, 9.914, 20.816], [8.93, 3.377, 16.272], [5.661, 4.407, 19.161], [9.15, 1.942, 19.11], [0.746, 0.499, 13.336], [4.179, 3.17, 17.393], [9.052, 0.521, 16.525], [2.204, 9.681, 19.032], [3.437, 5.931, 16.664], [7.57, 2.389, 14.62], [0.516, 3.316, 17.223], [5.476, 7.277, 14.87], [5.684, 9.56, 19.171], [2.385, 4.042, 16.207], [3.835, 0.09, 10.799], [2.569, 0.431, 14.205], [4.376, 1.156, 12.697], [9.004, 9.311, 15.899], [5.616, 7.049, 18.862], [2.172, 7.178, 19.147]]}, "structure_after_r2SCAN": {"cell_angstrom": [10.5, 10.5, 30.0], "elements": "O Si O O O O O O O O O O O Si Si Si O O Si Si O O O O Si Si O Si Si O Si O Si O O O O Si O Si Si O O O Si O O O O O Si O O O O O O O Si O Si O Si O O Si Si Si Si O O O O Hf O O O Hf O O O Hf O O Hf O O Hf Hf O O Hf O O O O Hf O O O O Hf Hf O Hf O Hf Hf O Hf O O O Hf O O Hf O O Hf O O O Hf Hf O Hf O O O O Hf Hf O O Hf O O O O O Hf O O O U U La O O O La O O U O O O O O O O O La O O La U O O", "tags": "10011000111011110011001000001110011011000111110101101001111000011100110012112122211122112221111112212122222121121222112122112111221221122111222111111111111111111111111111", "positions_angstrom": [[9.805, 5.428, 14.989], [8.002, 7.991, 6.114], [7.133, 3.147, 7.485], [8.196, 6.714, 9.972], [0.456, 4.526, 12.139], [8.863, 3.274, 5.578], [6.727, 7.056, 5.728], [1.797, 2.548, 8.564], [0.397, 6.946, 13.161], [7.455, 4.421, 10.918], [4.423, 2.901, 14.743], [3.029, 1.208, 6.65], [0.699, 9.895, 11.603], [8.179, 1.996, 13.782], [1.236, 3.328, 11.391], [4.804, 3.337, 16.297], [7.755, 9.486, 5.453], [6.931, 1.698, 5.229], [7.686, 5.957, 11.283], [4.079, 8.265, 13.904], [6.109, 5.636, 7.861], [7.339, 0.576, 7.589], [7.006, 2.025, 9.906], [2.779, 5.827, 8.466], [5.842, 5.8, 6.274], [6.678, 1.872, 8.356], [9.803, 2.257, 8.033], [6.895, 0.259, 6.03], [3.64, 9.407, 9.693], [1.838, 2.247, 12.451], [1.385, 5.856, 12.481], [10.271, 7.116, 8.246], [10.006, 3.238, 6.715], [5.264, 4.947, 16.02], [5.592, 2.948, 12.029], [5.298, 10.439, 6.032], [6.293, 6.679, 11.761], [7.011, 2.912, 11.245], [10.113, 4.796, 7.161], [2.876, 5.554, 6.866], [8.895, 7.682, 8.904], [7.936, 0.382, 14.007], [0.159, 2.417, 10.572], [2.096, 8.798, 9.645], [9.488, 6.509, 13.861], [3.224, 8.551, 17.054], [8.03, 8.326, 7.699], [2.43, 3.946, 10.5], [1.516, 6.285, 6.281], [8.533, 6.028, 12.649], [0.646, 9.44, 10.004], [4.183, 9.732, 8.198], [9.856, 2.166, 14.118], [0.881, 2.665, 6.066], [4.234, 6.1, 6.143], [9.671, 8.781, 9.878], [3.992, 7.53, 12.456], [8.143, 2.174, 12.153], [2.798, 5.464, 10.032], [3.01, 3.944, 6.673], [10.464, 6.344, 6.822], [6.355, 4.455, 5.458], [4.367, 0.51, 7.236], [2.554, 5.274, 13.447], [0.579, 0.267, 9.095], [4.85, 7.098, 11.147], [2.219, 2.569, 6.984], [7.271, 3.165, 5.873], [0.437, 1.845, 9.069], [4.708, 8.203, 10.037], [9.401, 7.14, 5.816], [5.075, 1.674, 8.138], [4.784, 1.834, 19.068], [8.345, 10.001, 24.122], [4.676, 9.724, 13.867], [-0.387, 1.891, 20.877], [4.844, 8.538, 22.729], [8.267, 5.715, 20.382], [1.345, 0.76, 22.542], [1.345, 3.286, 22.73], [6.595, 0.794, 24.498], [4.312, 6.693, 16.694], [1.332, 1.923, 18.956], [8.435, 9.62, 18.858], [6.594, 7.419, 23.019], [3.093, 6.045, 24.49], [6.561, 7.153, 20.728], [3.102, 3.165, 19.193], [1.345, 10.003, 24.124], [3.096, 8.853, 24.55], [8.343, 0.755, 22.539], [4.874, 0.462, 20.468], [6.884, 8.506, 16.917], [1.407, 4.412, 18.779], [-0.292, 8.649, 16.888], [1.326, 0.585, 16.604], [6.492, 3.089, 19.217], [3.095, 0.795, 24.494], [1.345, 8.536, 22.731], [3.074, 9.893, 20.681], [4.845, 6.012, 22.537], [1.352, 5.708, 20.39], [3.094, 2.17, 23.023], [8.344, 3.281, 22.734], [4.845, 4.754, 24.119], [6.592, 3.605, 24.549], [3.093, 7.421, 23.02], [-0.373, 3.144, 19.074], [6.594, 8.853, 24.545], [3.12, 8.499, 19.219], [3.045, 1.909, 20.903], [-0.404, 3.602, 24.549], [6.576, 4.584, 20.727], [4.846, 10.004, 24.122], [8.346, 8.532, 22.731], [-0.408, 6.043, 24.499], [8.374, 0.571, 20.432], [3.158, 7.159, 20.801], [8.348, 6.004, 22.538], [1.366, 0.587, 20.443], [1.339, 6.009, 22.54], [3.095, 3.604, 24.548], [8.099, 4.452, 18.715], [6.634, 8.482, 19.064], [-0.406, 7.416, 23.024], [6.6, 1.862, 20.899], [4.848, 5.742, 20.411], [-0.409, 7.163, 20.838], [-0.405, 8.852, 24.55], [6.594, 6.046, 24.49], [-0.365, 9.864, 20.625], [1.344, 4.753, 24.122], [6.594, 2.168, 23.024], [8.42, 7.108, 18.861], [3.079, 4.628, 20.687], [-0.405, 2.167, 23.023], [4.844, 3.287, 22.728], [8.614, 7.733, 14.563], [2.513, 8.271, 14.519], [-0.46, 4.643, 20.497], [4.847, 0.761, 22.542], [8.345, 4.752, 24.122], [-0.408, 0.792, 24.494], [6.146, 2.842, 17.078], [4.289, 5.65, 10.679], [-0.374, 8.411, 19.037], [1.688, 9.487, 15.889], [4.872, 4.83, 13.506], [1.839, 6.388, 10.993], [-0.131, 9.811, 14.573], [6.682, 9.873, 20.585], [8.086, 4.323, 16.352], [4.839, 4.381, 18.919], [8.338, 1.955, 18.988], [0.36, 0.692, 13.113], [3.367, 3.168, 17.067], [8.328, 0.465, 16.559], [1.387, 9.638, 18.836], [2.628, 5.921, 16.525], [7.351, 3.192, 14.47], [-0.433, 3.409, 17.054], [4.883, 7.193, 14.813], [4.873, 9.529, 18.962], [1.391, 4.183, 15.937], [3.738, 0.058, 10.8], [2.071, 0.366, 14.103], [4.116, 1.146, 12.756], [8.319, 9.413, 15.689], [4.84, 7.024, 18.678], [1.327, 7.147, 18.925]]}, "run_times": ["melt and quench of 2 cells with the learned potential PET-MAD, 64 runs (170 atoms): 2,102 to 7,234 s each on 4 vCPUs (AMD EPYC, Intel Xeon).", "r²SCAN relaxation, 128 runs (170 atoms): 391 to 4,549 s each on 16 vCPUs (AMD EPYC, Intel Xeon).", "HSE06 single point, 4 runs (170 atoms): 601 to 2,364 s each on 16 vCPUs (AMD EPYC, Intel Xeon)."]}